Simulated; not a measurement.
{"formula": "LiSr2InGe2", "space_group": "Pnma", "property": "electric field gradients and quadrupole couplings", "method": {"name": "r²SCAN", "program": "dft", "known_error": "In our tests on 74 crystals, 83 quadrupole couplings of various elements lay typically 10% from the measured ones, and within 25% four times in five, though small ones can be far off."}, "notes": ["The gradients are for atoms at rest. Vzz is the tensor's principal value of largest size. A coupling is the size of eQVzz/h, for the isotope's tabulated quadrupole moment Q (Stone, IAEA, INDC(NDS)-0833, 2021). A site's number counts its element's sites in the structure's order.", "Spin–orbit coupling is left out, which can move the gradients at and beside In. In our tests it moved some heavy elements' by next to nothing, and Bi's in Bi₂Se₃ by over half."], "caution": "Some of these results are doubtful; see the notes after them.", "values": {"sites": {"Li": {"Vzz_1e21_V_per_m2": -0.01}, "Sr1": {"Vzz_1e21_V_per_m2": 3.51, "asymmetry": 0.02, "isotope": "87Sr", "quadrupole_coupling_size_MHz": 25.9, "highest_NQR_line_MHz": 4.32}, "Sr2": {"Vzz_1e21_V_per_m2": 3.51, "asymmetry": 0.45, "isotope": "87Sr", "quadrupole_coupling_size_MHz": 25.9, "highest_NQR_line_MHz": 4.24}, "In": {"Vzz_1e21_V_per_m2": -1.08, "asymmetry": 0.52, "Vzz_axis": "towards a neighbouring Li", "isotope": "115In", "quadrupole_coupling_size_MHz": 20.1, "highest_NQR_line_MHz": 3.28}, "Ge1": {"Vzz_1e21_V_per_m2": -12.2, "asymmetry": 0.33, "isotope": "73Ge", "quadrupole_coupling_size_MHz": 57.9, "highest_NQR_line_MHz": 9.56}, "Ge2": {"Vzz_1e21_V_per_m2": -17.2, "asymmetry": 0.6, "isotope": "73Ge", "quadrupole_coupling_size_MHz": 81.3, "highest_NQR_line_MHz": 13.2}}}, "structure": {"cell": {"a": 7.513, "b": 4.618, "c": 17.476}, "sites": [["Li", "4c", 0.0159, 0.25, 0.0669], ["Sr", "4c", 0.1561, 0.25, 0.5606], ["Sr", "4c", 0.4983, 0.25, 0.7218], ["In", "4c", 0.1688, 0.25, 0.3459], ["Ge", "4c", 0.2232, 0.25, 0.9335], ["Ge", "4c", 0.2892, 0.25, 0.1863]], "relaxed_in": "r²SCAN", "starting_structure": "a measured one from the Crystallography Open Database"}, "ground_state": {"method": "r²SCAN", "program": "dft", "energy_above_hull_meV_per_atom": 0, "magnetic_order": "none"}, "notes_on_the_results": {"notes": ["By Löwdin's projections, In's p orbital along the axis of Vzz holds 0.67 electrons, and the two across it 0.65 each on average. These counts move charge from anions to cations, so they compare only between sites with like neighbours, and to about 0.03 electron. In our tests an imbalance of under 0.2 electron followed the gradient poorly.", "At Li, Sr1, Sr2, Ge1 and Ge2, a coarser mesh of k-points may change the gradient by up to a quarter, or by 0.04 × 10²¹ V/m² where it is small.", "At Li the asymmetry comes out as 0.43, and 7Li's coupling and highest NQR line as 0.014 and 0.007 MHz. Only Vzz is given as a value, and it shows only that the gradient is near zero, since in a metal so small a one may be mostly the k-mesh's noise.", "The remaining notes are on the crystal's structure and ground state.", "The ground state's bands, in r²SCAN, touch or overlap only slightly, and that functional can close a real gap."]}, "run_times": {"this_property": ["r²SCAN single point with electric field gradients, 2 runs (24 atoms): 22 s (160 k-points) and 34 s (330 k-points) on 16 vCPUs (AMD EPYC).", "r²SCAN single point (24 atoms, 160 k-points): 35 s on 16 vCPUs (AMD EPYC).", "Together these used 24 vCPU-minutes."]}}